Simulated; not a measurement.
{"formula": "Rb2YNpTe4", "space_group": "P2/m", "property": "Mössbauer parameters", "of": {"nucleus": "237Np"}, "method": {"name": "r²SCAN+rVV10", "program": "dft", "known_error": "In our tests its isomer shifts missed 6 measured ones by 6 mm/s on average, of a range of 92."}, "notes": ["The parameters are for atoms at rest. They are calculated with harder PAW data than usual. Velocities are for the γ ray of 59.54 keV. The coupling is eQVzz, for the ground level's tabulated quadrupole moment Q of +3886 mb (Stone, IAEA, INDC(NDS)-0833, 2021).", "The isomer shift is against NpAl₂, from the density at the nucleus by a straight line that is fitted to the measured shifts of 6 sites. So few sites, of which only one is in a metal, make the known error itself unsure. The one of Np(VI) was missed by 16 mm/s when it was left out of the fit. We haven't compared this nucleus's calculated couplings with measured ones.", "Spin–orbit coupling is left out, which can move the gradients at and beside Np and Te. In our tests it moved some heavy elements' by next to nothing, and Bi's in Bi₂Se₃ by over half.", "The gradients are those of the magnetic state, whose order, uneven filling of the orbitals or slight distortion can give a site a gradient or an asymmetry that the structure's symmetry forbids.", "The remaining notes are on the crystal's structure and ground state.", "A partly filled 5f shell has several states in r²SCAN, and a calculation can end in one that is up to 0.1 eV per atom above the lowest, with another gap and another ranking of the magnetic orders.", "The ground state's moments on neptunium are the spins alone, without the orbital moments that spin–orbit coupling brings. The real moments on neptunium, and their order, may be quite different, or they may vanish.", "With moments on an open 5f shell, the gap in r²SCAN+rVV10 was typically one to two thirds of HSE06's in our tests, both without spin–orbit coupling, which may narrow them.", "With spin–orbit coupling a gap in r²SCAN+rVV10 is usually too narrow, so it needn't be nearer the real one than the gap without.", "r²SCAN+rVV10 can choose the wrong magnetic order, or give one to a crystal that really has none."], "caution": "The crystal's structure or ground state is in some doubt; see the notes after the results.", "values": {"sites": {"Np": {"isomer_shift_mm_per_s": 25, "quadrupole_coupling_mm_per_s": null}}}, "structure": {"cell": {"a": 7.876, "b": 4.555, "c": 8.838, "beta": 107.38}, "sites": [["Rb", "1a", 0, 0, 0], ["Rb", "1e", 0.5, 0.5, 0], ["Y", "1f", 0, 0.5, 0.5], ["Np", "1g", 0.5, 0, 0.5], ["Te", "2m", 0.229, 0, 0.7033], ["Te", "2n", 0.2594, 0.5, 0.2948]], "relaxed_in": "r²SCAN+rVV10", "starting_structure": "a calculated one from the Alexandria database"}, "ground_state": {"method": "r²SCAN+rVV10", "program": "dft", "energy_above_hull_meV_per_atom": 3, "magnetic_order": "antiferromagnetic", "kind_of_order_is_decided_in_this_method": false}, "notes_on_the_results": {"notes": ["At Np the calculation gives a quadrupole coupling eQVzz of +8.79 mm/s, from Vzz = +4.49 along c and η = 0.82, with Vzz in 10²¹ V/m².", "No quadrupole coupling is given as a value, since the f shell may be partly filled, and this calculation can't be relied on for which of its orbitals are filled.", "No hyperfine field is given, since at Np it usually comes mostly from the 5f electrons' orbital moment, which needs spin–orbit coupling.", "The remaining notes are on the crystal's structure and ground state.", "Its orders lie further apart than couplings of spins could put them, mostly by their fillings of the 5f orbitals, so the order is in doubt."]}, "run_times": {"this_property": ["r²SCAN+rVV10 single point with electric field gradients (16 atoms, 4×4×4 k-mesh, spin-polarised, 800 eV cutoff): 8.3 min on 32 vCPUs (Intel Xeon)."]}}